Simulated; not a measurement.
{"formula": "In3GaSb4", "space_group": "P-43m", "property": "core-level binding energy in X-ray photoemission", "of": {"line": "In 3d5/2"}, "method": {"name": "HSE06 without the valence electrons' spin–orbit coupling, with a core electron taken out of one atom in a supercell of 32 atoms, and the valence electrons relaxed (ΔSCF)", "program": "dft", "known_error": "In our tests without moments, this calculation in HSE06 put 15 measured lines of elements past Ti too low by 0.4 to 2.8 eV, so only differences between one element's crystals should be set against measurements."}, "notes": ["The hole leaves the supercell charged. The DFT code adds 0.12 eV for its periodic images, with the electrons' permittivity of 16.7 that it gives in r²SCAN.", "Counted from the valence band's top, an energy tells as much of that top as of the atom's charge, and a spectrum that is counted from the Fermi level would lie higher.", "If the valence band's top is mainly of the p states of Sb, spin–orbit coupling would raise it, and the energy with it, by tenths of an eV.", "The energies are the calculation's own, with no measured line to set their scale. In the supercell, the DFT code's search for a lower state of the electrons was off. Satellites, vibrations and surfaces are left out.", "The remaining notes are on the crystal's structure and ground state.", "With spin–orbit coupling a gap in r²SCAN+rVV10 is usually too narrow, so it needn't be nearer the real one than the gap without."], "caution": "The crystal's structure or ground state is in some doubt; see the notes after the results.", "values": {"binding_energy_from_the_valence_band_top_eV": 441.51, "counted_from": "the valence band's top"}, "structure": {"cell": {"a": 6.418}, "sites": [["In", "3c", 0, 0.5, 0.5], ["Ga", "1a", 0, 0, 0], ["Sb", "4e", 0.2409, 0.2409, 0.2409]], "relaxed_in": "r²SCAN+rVV10", "starting_structure": "an ordered model of a disordered alloy, made by putting other elements into a structure from the Materials Project or the Crystallography Open Database and relaxing it with the learned potential PET-OMat"}, "ground_state": {"method": "r²SCAN+rVV10", "program": "dft", "energy_above_hull_meV_per_atom": 12, "magnetic_order": "none"}, "notes_on_the_results": {"notes": ["The same calculation in plain r²SCAN gives 444.02 eV. Part of that difference is the core's own, and alike in all of the element's crystals.", "The remaining notes are on the crystal's structure and ground state.", "Another structure of this formula, one from Alexandria in space group I-42m, lies 7 meV per atom below the crystal.", "In r²SCAN+rVV10, a gap as narrow as this crystal's is often half the real one, or less."]}, "run_times": {"this_property": ["HSE06 single point (8 atoms, 32 k-points): 13 s on 16 vCPUs (AMD EPYC).", "r²SCAN DFPT permittivity and Born charges with their ground state (8 atoms, 128 k-points, 686-point k-mesh for the density and further k-points of its own for the field's response): 86 s on 4 vCPUs (AMD EPYC 9R45).", "pydefect, image-charge correction: 3 s on 4 vCPUs (AMD EPYC).", "HSE06 ΔSCF core-level binding energy from a ground state and a spin-polarised core-hole run (32 atoms, 2×2×2 k-mesh): 12 min on 32 vCPUs (AMD EPYC).", "r²SCAN+rVV10 single point (8 atoms, 32 k-points): 10 s on 4 vCPUs (AMD EPYC).", "r²SCAN single point (8 atoms, 32 k-points): 7 s on 4 vCPUs (AMD EPYC).", "r²SCAN ΔSCF core-level binding energy from a ground state and a spin-polarised core-hole run (32 atoms, 2×2×2 k-mesh): 40 s on 16 vCPUs (AMD EPYC).", "Together these used 7.0 vCPU-hours."]}}